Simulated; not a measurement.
{"material": "amorphous Ge₄₈S₅₂", "family": "infrared chalcogenide glasses", "design": {"base": "S", "second": "Ge", "second_percent": 48, "third": null, "third_percent": 0, "fourth": null, "fourth_percent": 0}, "nominal_atomic_percent": {"Ge": 48.0, "S": 52.0}, "method": "A learned potential (a NEP) cooled 6 melts of about 100 atoms (starting temperature 1200 K) at 0.7 K/ps, under 0.3 GPa, and another, PET-MAD, annealed them. r²SCAN+rVV10 then relaxed each glass's atoms and volume at 0 K. The melts were cooled under a load, which was chosen to bring six trial glasses near their measured densities. So fast a quench leaves more disorder than a real glass has, and the composition may really crystallise or unmix. VASP then calculated the cells in r²SCAN+rVV10 at one k-point, without spin. A cell counts as relaxed if no force is over 0.15 eV/Å. A learned potential proposes how the ions follow a strain or a field, and directions in which it slides are pinned. That can leave one cell's modulus a fifth too high. The moduli are Voigt's averages, an upper bound. Neighbours are counted within 0.4 Å of the sum of their covalent radii but not across four-membered rings, and their means are over the atoms. The mean bond length averages each kind of bond's median. The formation energy is from the elements' crystals and molecules, whose runs had their own cutoff and k-meshes, with no correction. The electrons' responses are plain r²SCAN's. The spectrum is of independent electrons on a finer mesh, with the empty bands raised by HSE06's shift. Tauc's line is fitted where α is 100,000 to 400,000 per cm. The index is at 1550 nm, from that spectrum alone. The index leaves out the defects' absorption, below the Tauc gap or under 0.25 eV in r²SCAN. A nearly gapless cell's index can be a fifth from the others'.", "check_against_measurements": {"summary": "Against measurements on chalcogenide films and glasses, this method's mean error, and its root-mean-square error in a change, were: density 3% low and 4% (32 cases, and 1 with no value); Young's modulus 14% low and 20% (32 cases); index 7% high and 11% (18 cases); dielectric constant κ 4% high and 24% (8 cases, and 2 with no value); Tauc gap 22% low and 29% (27 cases). Over amorphous materials of all sorts, they were 1% high and 2% for 50 bond lengths, and 1% high and 13% for 53 coordination numbers. Between like materials the Tauc gap did no better than predicting no change. There were too few cases to judge dielectric constant κ. No formation energy or thermal conductivity was compared.", "properties": {"density": {"bar": "met", "least_change_taken_as_resolved": "10%"}, "Young's modulus": {"bar": "missed, with an error in a change of 20%, against a bar of 13% and 44% for predicting no change", "least_change_taken_as_resolved": "22%"}, "refractive index": {"bar": "missed, with an error in a change of 11%, against a bar of 3.5% and 22% for predicting no change", "least_change_taken_as_resolved": "13%"}, "mean bond length": {"bar": "missed, with an error in a change of 2.7% among films, against a bar of 2% and 22% for predicting no change", "least_change_taken_as_resolved": "4%"}, "mean coordination number": {"bar": "missed, with an error in a change of 13% (15% among films), against a bar of 10% and 69% for predicting no change", "least_change_taken_as_resolved": "17%"}}, "failed": {"Tauc gap, between like materials": "an error in a change of 29%, against a bar of 9% and 24% for predicting no change"}}, "remarks": ["Tauc's line is fitted to the cells' mean r²SCAN spectrum of independent electrons, raised by that much, where α is 100,000 to 400,000 cm⁻¹."], "density_g_per_cm3": {"mean": 3.57, "standard_error": 0.034, "cells": 6}, "youngs_modulus_gpa": {"mean": 32.145, "standard_error": 0.993, "cells": 6}, "refractive_index": {"mean": 3.034, "standard_error": 0.047, "cells": 4}, "static_dielectric_constant": {"mean": 17.595, "standard_error": 0.872, "cells": 3}, "tauc_gap_ev": {"mean": 1.02, "standard_error": 0.116, "cells": 4}, "mean_coordination": {"mean": 2.927, "standard_error": 0.019, "cells": 6}, "mean_bond_length_angstrom": {"mean": 2.347, "standard_error": 0.003, "cells": 6}, "formation_energy_ev_per_atom": {"mean": -0.182, "standard_error": 0.003, "cells": 6}, "reuss_lower_bound_on_youngs_modulus_gpa": 28.648, "neighbours": {"Ge": {"Ge": {"number": 1.062, "median_distance_angstrom": 2.539}, "S": {"number": 2.517, "median_distance_angstrom": 2.307}}, "S": {"Ge": {"number": 2.324, "median_distance_angstrom": 2.307}}}, "spectrum": {"note": "Near and below the gap it includes the defect states that so fast a quench leaves.", "photon_energy_ev": [0.5, 1.0, 1.5, 2.0, 2.5, 3.0, 3.5, 4.0], "epsilon_2": [0.189, 1.34, 1.723, 3.586, 4.543, 5.83, 7.061, 8.161]}, "notes_on_the_results": {"remarks": ["Cell 3 gave no response to a field. Its gap in r²SCAN is under 0.25 eV, which is too narrow for a finite field.", "HSE06's highest filled and lowest empty levels at Γ, which may be a defect's, lie 1.32, 1.27, 0.55, 0.61 eV apart in the cells. It puts the six levels on each side of the gap 0.43 eV further apart, on average, than r²SCAN does.", "The cells' own indices are 2.918, 3.018, 3.051, 3.147, and those cells' mean density is 3.593 g/cm³."]}, "run_times": ["melt and quench on a learned NEP in LAMMPS, and an anneal on PET-MAD-S 1.6, 6 runs (100 atoms): 1,173 to 1,345 s each on 4 vCPUs (AMD EPYC).", "r²SCAN+rVV10 relaxation in VASP, 6 runs (100 atoms): 387 to 1,064 s each on 16 vCPUs (AMD EPYC, Intel Xeon).", "r²SCAN response to a field in VASP, 3 runs (100 atoms): 2,026 to 2,572 s each on 16 vCPUs (AMD EPYC).", "r²SCAN+rVV10 force constants in VASP, 3 runs (100 atoms): 483 to 905 s each on 16 vCPUs (AMD EPYC).", "r²SCAN+rVV10 elastic constants in VASP, 6 runs (100 atoms): 659 to 1,335 s each on 16 vCPUs (AMD EPYC, Intel Xeon).", "HSE06 levels in VASP, 4 runs (100 atoms): 108 to 222 s each on 16 vCPUs (AMD EPYC, Intel Xeon).", "r²SCAN optical spectrum in VASP, 4 runs (100 atoms): 519 to 815 s each on 16 vCPUs (AMD EPYC).", "r²SCAN response to a field in VASP, with no result: 93 s on 16 vCPUs (AMD EPYC)."]}